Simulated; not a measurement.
{"formula": "Ca2Pt4AgSi3", "space_group": "P-4m2", "property": "orbital make-up of the electronic states", "method": {"name": "r²SCAN, with Löwdin's projections of the states", "program": "our DFT code", "known_error": "In our tests on 61 crystals, our DFT code and VASP agreed within 0.05 eV on a centre and 1 point on a share nine times in ten, but another choice of orbitals often changes a share by 10 to 60% of itself, and typically moves a centre by 0.1 eV, or by 0.3 for an early metal's d and 0.7 for a metal's p."}, "notes": ["Our DFT code projects the states on free atoms' orbitals, made orthogonal by Löwdin's method, and our own script averages over energy, so counts and shares are approximate.", "A shell's centre is the mean energy of the middle 80% of its filled states, over all its element's atoms, and its marks are the means around their 10% and 90% points. Its count includes its share of the bonds, so a formally empty shell has one too.", "Energies are from the Fermi level, and states are counted down to −12 eV, or −17 for Si 3p. A shell may have gaps between its marks, so its centre is a mean and needn't be a level. Weight in a distant band can pull a mark far out, and the centre too.", "Densities of states are of both spins, and are converged to about 5%, except beside narrow peaks and in dips. Those at the Fermi level are averaged over about 0.1 eV, so beside a steep edge they take in its tail.", "The rest of the states lies in shells that aren't named, such as most elements' outer s, or in no orbital, as between the atoms. Most metals' empty p shells aren't projected on, so their neighbours' counts and shares take in part of that weight.", "The empty d shell of Ca is projected on for the shares, and not for the counts.", "The d shell of Ca is wide enough to take in part of the neighbours' states, so its weight at the Fermi level can be too high.", "These states are calculated without spin–orbit coupling, which would split Pt 5d."], "structure": {"cell": {"a": 4.189, "c": 10.329}, "sites": [["Ca", "2g", 0, 0.5, 0.2526], ["Pt", "1a", 0, 0, 0], ["Pt", "1b", 0.5, 0.5, 0], ["Pt", "2g", 0, 0.5, 0.6527], ["Ag", "1c", 0.5, 0.5, 0.5], ["Si", "1d", 0, 0, 0.5], ["Si", "2g", 0, 0.5, 0.876]], "relaxed_in": "r²SCAN", "starting_structure": "a calculated one from the Alexandria database"}, "values": {"filled_shells": {"Pt 5d": {"electrons_per_atom": 9.1, "centre_eV": -3.99, "lower_mark_eV": -6.1, "upper_mark_eV": -2.1}, "Ag 4d": {"electrons_per_atom": 9.8, "centre_eV": -5.09, "lower_mark_eV": -6.1, "upper_mark_eV": -2.6}, "Si 3p": {"electrons_per_atom": 3.1, "centre_eV": -4.06, "lower_mark_eV": -6.6, "upper_mark_eV": -0.6}}, "states_at_the_fermi_level_per_eV_per_atom": 0.5, "mean_states_per_eV_per_atom_in_ranges_from_the_fermi_level": {"−1.5 to 0 eV": 0.37, "−0.3 to 0 eV": 0.53, "0 to 0.3 eV": 0.46, "0 to 1.5 eV": 0.4}, "shares_at_the_fermi_level_percent": {"Si 3p": 36, "Pt 5d": 30, "Ca 3d": 14, "Ag 4d": 2, "the rest": 19}, "states_at_the_fermi_level_per_eV_per_atom_of_its_element": {"Ca 3d": 0.35, "Pt 5d": 0.37, "Ag 4d": 0.087, "Si 3p": 0.59}}, "ground_state": {"method": "r²SCAN", "program": "our DFT code", "energy_above_hull_meV_per_atom": 82, "magnetic_order": "none"}, "notes_on_the_results": {"notes": ["Within 1.5 eV of the Fermi level the density of states, per eV and atom and averaged over about 0.1 eV, is highest (0.54) at −0.20 eV. Within 1.5 eV of the Fermi level it is lowest (0.26) at −1.25 eV."]}, "run_times": {"this_property": ["Our DFT code, r²SCAN single point with density of states, 2 runs (10 atoms, 324 k-points, 1,792-point k-mesh for the density of states): 30 to 49 s each on 16 vCPUs.", "Of these, the runs added for the analysis of the shells (methods run: r²SCAN) used 13 vCPU-minutes.", "Of these, the runs added for the analysis of the Fermi level (methods run: r²SCAN) used 8.0 vCPU-minutes.", "A calculation may also rest on runs that weren't added for it."]}}